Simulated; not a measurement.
{"formula": "MnIrSn", "space_group": "F-43m", "property": "relaxed structure and ground state", "method": {"name": "RPBE", "program": "dft", "in_general": "The crystal is relaxed with density functional theory in a plane-wave PAW code, using RPBE, a GGA functional, with spin. DFT starts from a learned potential's guess (PET-MAD or PET-OMat) where that lies near the starting structure, and from the starting structure too where the guess goes far. A few collinear magnetic orders are tried wherever a moment survives, and the relaxation keeps the starting symmetry unless such an order lowers it. All this is at 0 K, for perfectly ordered crystals, without zero-point energy, spin–orbit coupling, a Hubbard U or long-range dispersion forces."}, "caution": "Some of these results are doubtful; see the notes after them.", "values": {"volume_Å3_per_atom": 19.86, "density_g_per_cm3": 10.2, "formation_energy_eV_per_atom": -0.16, "band_gap_eV": 0.0, "magnetic_order": "antiferromagnetic", "net_spin_moment_μB_per_formula_unit": 0.0, "largest_atomic_spin_moment_μB": 3.64}, "structure": {"cell": {"a": 6.199}, "sites": [["Mn", "4a", 0, 0, 0], ["Ir", "4c", 0.25, 0.25, 0.25], ["Sn", "4b", 0.5, 0.5, 0.5]], "relaxed_in": "RPBE", "starting_structure": "a calculated one from the Open Quantum Materials Database", "before_relaxation": {"space_group": "F-43m", "cell": {"a": 6.149}, "sites": [["Mn", "4a", 0, 0, 0], ["Ir", "4c", 0.25, 0.25, 0.25], ["Sn", "4b", 0.5, 0.5, 0.5]]}}, "notes_on_the_results": {"notes": ["Relaxed MnIrSn: space group F-43m, 3 atoms in the primitive cell, 19.86 Å³ per atom, 10.20 g/cm³", "Neighbours: Mn has 4 Ir at 2.68 Å and 6 Sn at 3.10 Å. Ir has 4 Sn at 2.68 Å and 4 Mn at 2.68 Å. Sn has 4 Ir at 2.68 Å and 6 Mn at 3.10 Å.", "Formation energy: −0.160 eV per atom, from α-Mn (space group I-43m, taken as ferrimagnetic, unlike the real metal), fcc Ir (space group Fm-3m) and grey Sn (space group Fd-3m).", "Magnetism: antiferromagnetic, with no net moment. Spins are opposed in half of the Mn–Mn pairs at 4.38 Å and in all at 6.20 Å. The spins form alternating (111) layers, 3.6 Å apart. The moments within atomic spheres, whose radii are about 0.4 of each atom's shortest bond and so grow with it, are Mn ±3.64, Ir ±0.04 μB.", "This is the lowest state found from six collinear starts. On the structure relaxed from parallel spins, rougher runs with fewer k-points give the states these energies in meV per Mn, by the share of Mn–Mn pairs that are opposed: this order (half at 4.39 Å and all at 6.21 Å), −147; 2/3 at 4.39 Å and 1/3 at 6.21 Å, −146; 2/3 at 4.39 Å and none at 6.21 Å, −143; 7/12 at 4.39 Å and half at 6.21 Å, −129; parallel, 0. With each relaxed and with the full k-points, this state lies 153 meV per Mn below parallel spins. The list leaves out further states, from −91 up.", "This order shifts atoms by up to 0.04 Å, which is averaged out in the structure above.", "Band gap (RPBE): none, so it is a metal. The density of states at the Fermi level, averaged over about 0.1 eV, is 0.54 per eV per atom."]}, "run_times": {"this_calculation": ["The learned potential PET-OMat, first guess at the structure, which DFT may not use (3 atoms): 10 s on 4 vCPUs (AMD EPYC).", "RPBE single point, 10 runs (spin-polarised): from 3 s (3 atoms, 6×6×6 k-mesh) to 51 s (12 atoms, 128 k-points, light settings) on 4 vCPUs, summing to 3.4 min.", "RPBE relaxation, 3 runs (spin-polarised): from 5 s (3 atoms, 9×9×9 k-mesh, 5 steps) to 24 s (6 atoms, 392 k-points, 5 steps) on 4 vCPUs (AMD EPYC), summing to 50 s.", "RPBE single point with band energies (6 atoms, 864 k-points, bands at 180 k-points, spin-polarised): 11 s on 16 vCPUs (AMD EPYC).", "Together these used 21 vCPU-minutes."]}}